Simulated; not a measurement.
{"formula": "Ni10SnP3", "space_group": "P-3m1", "property": "Bader charges", "method": {"name": "r²SCAN, with Bader's analysis of the density", "program": "our DFT code", "known_error": "In our tests on over 100 crystals, our DFT code's and VASP's mean charges of an element differed by 0.01 e in the median, and by about 0.3 e at most, in perchlorates, where our DFT code's match a calculation with all the electrons."}, "notes": ["Sites are numbered by element in the order of the structure's list, and are given only where an element's atoms differ by 0.05 e or more.", "A Bader charge is not an oxidation state: in a salt it's usually smaller, and in an alloy it also counts how the atoms share the space.", "Our own script averages the atoms' charges, and gives any maximum of the density on a bond between two like atoms of a non-metal or metalloid to those atoms.", "Electrons between the atoms, as in an electride, count as an atom's unless the density has a maximum there.", "The values leave out spin–orbit coupling."], "structure": {"cell": {"a": 7.604, "c": 9.535}, "sites": [["Ni", "2c", 0, 0, 0.1195], ["Ni", "2d", "1/3", "2/3", 0.116], ["Ni", "2d", "1/3", "2/3", 0.5962], ["Ni", "6g", 0.3385, 0, 0], ["Ni", "6i", 0.1373, 0.8627, 0.6989], ["Ni", "6i", 0.1887, 0.8113, 0.4276], ["Ni", "6i", 0.4909, 0.5091, 0.2595], ["Sn", "1b", 0, 0, 0.5], ["Sn", "2d", "1/3", "2/3", 0.8609], ["P", "3f", 0.5, 0, 0.5], ["P", "6i", 0.1643, 0.8357, 0.1908]], "relaxed_in": "r²SCAN", "starting_structure": "a measured one from the Crystallography Open Database"}, "values": {"mean_charges_e": {"Ni": 0.07, "Sn": 0.52, "P": -0.42}, "charges_of_unlike_sites_e": {"Ni1": 0.11, "Ni2": 0.09, "Ni3": 0.08, "Ni4": 0.06, "Ni5": 0.1, "Ni6": 0.07, "Ni7": 0.03, "P1": -0.34, "P2": -0.45}, "mean_basin_volumes_Å3": {"Ni": 10.6, "Sn": 15.8, "P": 12.4}}, "ground_state": {"method": "r²SCAN", "program": "our DFT code", "energy_above_hull_meV_per_atom": 0, "magnetic_order": "none"}, "run_times": {"this_property": ["Our DFT code, r²SCAN single point with Bader charges (42 atoms, 243 k-points): 1.7 min on 16 vCPUs (AMD EPYC)."]}}